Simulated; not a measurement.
{"material": "Zn(0001) on TiSi(210) (FeB structure)", "family": "metal films on silicides and a germanide", "design": {"metal": "Zn(0001)", "substrate": "TiSi(210)"}, "interface": "Zn(0001) on TiSi(210) (FeB structure)", "metal_structure": "hcp", "model": "A clean film on a clean face, at 0 K. It is strained to a common cell with at least six of its atoms to a layer, and never to a smaller one or a multiple of that, even where the two lattices match, so it usually meets the face at many different sites. The work of adhesion is the work to part them, or twice the metal's surface energy if that is less. The contact angle follows from it by the Young–Dupré equation.", "method": "r²SCAN+rVV10 with PAW at 450 eV, in the DFT code. The learned potential PET-MAD searched for the face's reconstruction and the film's placing, and DFT relaxed the lowest that it found, with the ceramic's lower half held and the film's outer layers rigid. There is no dipole correction. The metal's surface energy is for the film's own strain, by r²SCAN+rVV10, with its own PAW datasets and a smooth cutoff centred on 360 eV. The crystal was strained in the plane as the film is, and its planes' spacing was relaxed. A slab of eight such planes, with one cell in the plane and so no room to reconstruct, was relaxed along its normal, and counted from that crystal. Left free, its planes had moved sideways by under 0.5 Å. With no strain that method gives 0.58 J/m², against 0.58 at 450 eV in the DFT code. Each material's crystal, the ceramic's surface energy and an insulator's band edges were calculated once beforehand, and aren't among this design's timed runs. The crystals and edges are from the DFT code, and a surface energy whose method isn't given above is from the DFT code.", "check_against_measurements": {"summary": "No measurement of wetting was found for these crystals, so the values are unchecked. On insulating oxides and halides, the same method's changes were 0.73 J/m² off, against 0.84 for predicting none.", "properties": {}}, "caution": "Some of these results are doubtful; see the notes after them.", "work_of_adhesion_J_per_m2": 1.51, "work_to_part_J_per_m2": 1.99, "work_to_part_before_sides_relax_J_per_m2": 2.38, "work_to_part_by_PET_MAD_J_per_m2": 1.71, "given_back_as_sides_relax_J_per_m2": {"film": 0.24, "ceramic": 0.15}, "contact_angle_degrees": 0, "metal_surface_energy_J_per_m2": 0.75, "ceramic_surface_energy_mean_of_both_faces_J_per_m2": 1.82, "first_layer_above_highest_ceramic_atom_angstrom": 1.83, "first_layer_to_nearest_ceramic_atom": {"Zn–Si": {"least_angstrom": 2.4, "mean_angstrom": 2.62, "film_atoms": 15, "film_atoms_near_the_least": 12, "near_means_within_angstrom": 0.35}, "Zn–Ti": {"least_angstrom": 2.64, "mean_angstrom": 2.8, "film_atoms": 15, "film_atoms_near_the_least": 14, "near_means_within_angstrom": 0.35}}, "in_the_top_angstrom_of_a_cell_of_the_bare_face": "4 Si and 4 Ti", "area_angstrom2": 97.0, "film_principal_strains": [0.0677, 0.0207], "angle_as_laid_between_film_shortest_in_plane_bond_and_face_shortest_repeat_degrees": 13.7, "k_mesh": [3, 3, 1], "crystals": ["TiSi is indexed in Pnma, with a = 6.490 Å, b = 3.627 Å, c = 4.982 Å, as DFT relaxed it. It started from the Materials Project's entry mp-7092, which PET-MAD relaxed first."], "structure_relaxed_by_PET_MAD": {"cell_angstrom": [[-9.734, 0.0, 0.0], [0.0, -9.964, 0.0], [0.0, 0.0, 27.981]], "elements": ["Si", "Si", "Si", "Si", "Ti", "Ti", "Ti", "Ti", "Ti", "Ti", "Ti", "Ti", "Si", "Si", "Si", "Si", "Si", "Si", "Si", "Si", "Ti", "Ti", "Ti", "Ti", "Ti", "Ti", "Ti", "Ti", "Si", "Si", "Si", "Si", "Si", "Si", "Si", "Si", "Ti", "Ti", "Ti", "Ti", "Ti", "Ti", "Ti", "Ti", "Si", "Si", "Si", "Si", "Si", "Si", "Si", "Si", "Ti", "Ti", "Ti", "Ti", "Ti", "Ti", "Ti", "Ti", "Si", "Si", "Si", "Si", "Zn", "Zn", "Zn", "Zn", "Zn", "Zn", "Zn", "Zn", "Zn", "Zn", "Zn", "Zn", "Zn", "Zn", "Zn", "Zn", "Zn", "Zn", "Zn", "Zn", "Zn", "Zn", "Zn", "Zn", "Zn", "Zn", "Zn", "Zn", "Zn", "Zn", "Zn", "Zn", "Zn", "Zn", "Zn", "Zn", "Zn", "Zn", "Zn", "Zn", "Zn", "Zn", "Zn", "Zn", "Zn", "Zn", "Zn", "Zn", "Zn", "Zn", "Zn", "Zn", "Zn", "Zn", "Zn", "Zn", "Zn", "Zn", "Zn", "Zn"], "positions_angstrom": [[-8.055, -4.233, 5.5], [-8.055, -9.215, 5.5], [-3.188, -3.242, 5.5], [-3.188, -8.224, 5.5], [-5.55, -4.381, 5.908], [-5.55, -9.362, 5.908], [-0.683, -3.094, 5.908], [-0.683, -8.076, 5.908], [-7.527, -1.845, 6.324], [-7.527, -6.827, 6.324], [-2.659, -0.648, 6.324], [-2.659, -5.629, 6.324], [-0.09, -0.666, 6.177], [-0.09, -5.647, 6.177], [-4.957, -1.827, 6.176], [-4.957, -6.809, 6.176], [-1.02, -4.307, 8.049], [-1.02, -9.289, 8.049], [-5.888, -3.167, 8.049], [-5.888, -8.148, 8.049], [-3.328, -3.128, 8.169], [-3.328, -8.11, 8.169], [-8.194, -4.345, 8.169], [-8.194, -9.326, 8.169], [-0.454, -1.851, 8.676], [-0.454, -6.833, 8.676], [-5.322, -0.64, 8.676], [-5.322, -5.622, 8.676], [-2.758, -0.722, 8.822], [-2.758, -5.704, 8.822], [-7.625, -1.769, 8.822], [-7.625, -6.751, 8.822], [-8.549, -3.224, 10.473], [-8.531, -8.217, 10.485], [-3.677, -4.238, 10.471], [-3.664, -9.225, 10.487], [-5.995, -3.121, 10.62], [-5.971, -8.087, 10.594], [-1.122, -4.358, 10.616], [-1.114, -9.346, 10.631], [-3.083, -1.842, 11.138], [-3.081, -6.826, 11.134], [-7.955, -0.656, 11.151], [-7.956, -5.626, 11.108], [-5.386, -0.713, 11.219], [-5.397, -5.67, 11.231], [-0.538, -1.796, 11.243], [-0.535, -6.801, 11.209], [-1.48, -3.186, 12.982], [-1.434, -8.177, 13.027], [-6.336, -4.265, 12.952], [-6.331, -9.252, 12.831], [-8.667, -3.117, 13.064], [-8.608, -8.065, 13.1], [-3.8, -4.339, 13.053], [-3.771, -9.288, 13.096], [-5.774, -1.837, 13.468], [-5.766, -6.855, 13.435], [-0.866, -0.679, 13.487], [-0.92, -5.59, 13.334], [-3.251, -1.772, 13.743], [-3.214, -6.727, 13.745], [-8.073, -0.679, 13.798], [-8.142, -5.613, 13.679], [-14.863, -5.562, 15.71], [-7.563, -6.769, 15.724], [-6.469, -8.946, 15.249], [-10.352, -6.956, 15.606], [-9.15, -9.226, 15.647], [-6.732, -11.325, 15.986], [-13.897, -7.928, 15.684], [-11.734, -9.325, 15.539], [-9.315, -11.869, 15.688], [-7.122, -13.739, 15.438], [-14.105, -10.461, 15.672], [-11.769, -12.128, 15.858], [-9.671, -4.423, 15.601], [-14.269, -13.076, 15.635], [-12.212, -4.905, 15.523], [-6.91, -5.297, 17.782], [-9.521, -5.929, 17.907], [-7.665, -7.947, 17.932], [-12.194, -6.594, 17.703], [-10.336, -8.508, 17.829], [-8.312, -10.554, 17.856], [-14.793, -7.185, 17.953], [-12.904, -9.216, 17.873], [-10.828, -11.15, 17.982], [-8.763, -13.291, 17.842], [-15.475, -9.819, 17.89], [-13.441, -11.844, 17.878], [-11.356, -13.882, 17.836], [-6.209, -12.698, 18.001], [-13.939, -4.558, 17.89], [-15.17, -5.664, 20.111], [-8.031, -6.328, 20.111], [-6.084, -8.321, 20.111], [-10.627, -6.993, 20.111], [-8.68, -8.985, 20.111], [-6.733, -10.978, 20.111], [-13.223, -7.657, 20.111], [-11.276, -9.65, 20.111], [-9.329, -11.642, 20.111], [-7.382, -13.635, 20.111], [-13.872, -10.314, 20.111], [-11.925, -12.306, 20.111], [-9.978, -4.336, 20.111], [-14.52, -12.971, 20.111], [-12.574, -5.0, 20.111], [-6.949, -5.221, 22.481], [-9.545, -5.886, 22.481], [-7.598, -7.878, 22.481], [-12.141, -6.55, 22.481], [-10.194, -8.542, 22.481], [-8.247, -10.535, 22.481], [-14.737, -7.214, 22.481], [-12.79, -9.207, 22.481], [-10.843, -11.199, 22.481], [-8.896, -13.192, 22.481], [-15.386, -9.871, 22.481], [-13.439, -11.864, 22.481], [-11.492, -13.856, 22.481], [-6.3, -12.528, 22.481], [-14.088, -4.557, 22.481]]}, "structure_relaxed_by_DFT": {"cell_angstrom": [[-9.734, 0.0, 0.0], [0.0, -9.964, 0.0], [0.0, 0.0, 27.981]], "elements": ["Si", "Si", "Si", "Si", "Ti", "Ti", "Ti", "Ti", "Ti", "Ti", "Ti", "Ti", "Si", "Si", "Si", "Si", "Si", "Si", "Si", "Si", "Ti", "Ti", "Ti", "Ti", "Ti", "Ti", "Ti", "Ti", "Si", "Si", "Si", "Si", "Si", "Si", "Si", "Si", "Ti", "Ti", "Ti", "Ti", "Ti", "Ti", "Ti", "Ti", "Si", "Si", "Si", "Si", "Si", "Si", "Si", "Si", "Ti", "Ti", "Ti", "Ti", "Ti", "Ti", "Ti", "Ti", "Si", "Si", "Si", "Si", "Zn", "Zn", "Zn", "Zn", "Zn", "Zn", "Zn", "Zn", "Zn", "Zn", "Zn", "Zn", "Zn", "Zn", "Zn", "Zn", "Zn", "Zn", "Zn", "Zn", "Zn", "Zn", "Zn", "Zn", "Zn", "Zn", "Zn", "Zn", "Zn", "Zn", "Zn", "Zn", "Zn", "Zn", "Zn", "Zn", "Zn", "Zn", "Zn", "Zn", "Zn", "Zn", "Zn", "Zn", "Zn", "Zn", "Zn", "Zn", "Zn", "Zn", "Zn", "Zn", "Zn", "Zn", "Zn", "Zn", "Zn", "Zn", "Zn", "Zn"], "positions_angstrom": [[-8.055, -4.233, 5.5], [-8.055, -9.215, 5.5], [-3.188, -3.242, 5.5], [-3.188, -8.224, 5.5], [-5.55, -4.381, 5.908], [-5.55, -9.362, 5.908], [-0.683, -3.094, 5.908], [-0.683, -8.076, 5.908], [-7.527, -1.845, 6.324], [-7.527, -6.827, 6.324], [-2.659, -0.648, 6.324], [-2.659, -5.629, 6.324], [-0.09, -0.666, 6.177], [-0.09, -5.647, 6.177], [-4.957, -1.827, 6.176], [-4.957, -6.809, 6.176], [-1.02, -4.307, 8.049], [-1.02, -9.289, 8.049], [-5.888, -3.167, 8.049], [-5.888, -8.148, 8.049], [-3.328, -3.128, 8.169], [-3.328, -8.11, 8.169], [-8.194, -4.345, 8.169], [-8.194, -9.326, 8.169], [-0.454, -1.851, 8.676], [-0.454, -6.833, 8.676], [-5.322, -0.64, 8.676], [-5.322, -5.622, 8.676], [-2.758, -0.722, 8.822], [-2.758, -5.704, 8.822], [-7.625, -1.769, 8.822], [-7.625, -6.751, 8.822], [-8.586, -3.215, 10.468], [-8.571, -8.206, 10.474], [-3.714, -4.242, 10.459], [-3.698, -9.228, 10.476], [-6.03, -3.113, 10.631], [-6.007, -8.076, 10.604], [-1.157, -4.355, 10.619], [-1.147, -9.338, 10.643], [-3.139, -1.843, 11.106], [-3.145, -6.827, 11.116], [-8.013, -0.646, 11.108], [-8.011, -5.612, 11.092], [-5.434, -0.701, 11.206], [-5.449, -5.655, 11.208], [-0.587, -1.799, 11.23], [-0.587, -6.804, 11.198], [-1.548, -3.177, 12.952], [-1.494, -8.163, 13.023], [-6.406, -4.274, 12.94], [-6.399, -9.255, 12.809], [-8.741, -3.106, 13.064], [-8.674, -8.05, 13.082], [-3.875, -4.332, 13.03], [-3.837, -9.284, 13.084], [-5.828, -1.828, 13.423], [-5.831, -6.859, 13.373], [-0.923, -0.671, 13.434], [-0.986, -5.576, 13.295], [-3.3, -1.756, 13.706], [-3.274, -6.716, 13.726], [-8.116, -0.666, 13.76], [-8.213, -5.605, 13.675], [-14.851, -5.567, 15.59], [-7.512, -6.726, 15.677], [-6.375, -8.901, 15.244], [-10.334, -7.001, 15.5], [-9.027, -9.198, 15.637], [-6.779, -11.287, 15.89], [-13.796, -7.945, 15.659], [-11.653, -9.464, 15.585], [-9.338, -11.812, 15.665], [-7.228, -13.739, 15.435], [-14.088, -10.474, 15.65], [-11.773, -12.285, 15.744], [-9.779, -4.361, 15.542], [-14.346, -13.07, 15.591], [-12.271, -4.977, 15.514], [-6.917, -5.278, 17.745], [-9.503, -5.938, 17.778], [-7.664, -7.993, 17.829], [-12.191, -6.622, 17.654], [-10.322, -8.513, 17.766], [-8.316, -10.597, 17.813], [-14.824, -7.192, 17.848], [-12.9, -9.241, 17.82], [-10.86, -11.17, 17.86], [-8.816, -13.292, 17.775], [-15.476, -9.841, 17.825], [-13.432, -11.878, 17.806], [-11.409, -13.906, 17.788], [-6.235, -12.679, 17.88], [-13.973, -4.594, 17.794], [-15.184, -5.7, 19.982], [-8.045, -6.365, 19.982], [-6.098, -8.357, 19.982], [-10.641, -7.029, 19.982], [-8.694, -9.022, 19.982], [-6.747, -11.014, 19.982], [-13.237, -7.693, 19.982], [-11.29, -9.686, 19.982], [-9.343, -11.679, 19.982], [-7.396, -13.671, 19.982], [-13.886, -10.35, 19.982], [-11.939, -12.343, 19.982], [-9.992, -4.372, 19.982], [-14.534, -13.007, 19.982], [-12.588, -5.036, 19.982], [-6.963, -5.258, 22.353], [-9.559, -5.922, 22.353], [-7.612, -7.914, 22.353], [-12.155, -6.586, 22.353], [-10.208, -8.579, 22.353], [-8.261, -10.572, 22.353], [-14.751, -7.25, 22.353], [-12.804, -9.243, 22.353], [-10.857, -11.236, 22.353], [-8.91, -13.228, 22.353], [-15.4, -9.907, 22.353], [-13.453, -11.9, 22.353], [-11.506, -13.893, 22.353], [-6.314, -12.564, 22.353], [-14.102, -4.593, 22.353]]}, "work_of_adhesion_is_capped": "The calculated work to part is larger than the metal's own work of cohesion, so the work of adhesion is the latter. The work to part is the interface's, and a margin of under about 0.1 J/m² doesn't settle which would break first.", "notes_on_the_results": {"warnings": ["To fit the cell, the film's area is enlarged by over 5%. The metal's surface energy is that strained film's. The comparison with measurements used unstrained ones, so it doesn't test this one.", "The work to part, the contact angle and any cap on the work of adhesion are the strained film's too. A thick film or a drop would shed the strain, and its values would need a less strained cell."]}, "run_times": ["search of a film's placings with PET-MAD (124 atoms): 106 s on 16 vCPUs (AMD EPYC).", "r²SCAN+rVV10 relaxation of a slab, 5 runs (60 to 124 atoms): 54 to 462 s each on 16 vCPUs (AMD EPYC).", "r²SCAN+rVV10 relaxation of a metal's crystal and slab, 4 runs (2 to 8 atoms): 11 to 90 s each on 16 vCPUs (AMD EPYC, Intel Xeon)."]}